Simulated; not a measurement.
{"formula": "C14H26N4O10", "space_group": "P-1", "property": "effective masses", "method": {"name": "r²SCAN+rVV10 without spin–orbit coupling or phonons, as the bare bands' conductivity masses, averaged over each edge's carriers at 300 K", "program": "The DFT code and BoltzTraP2 26.3.1"}, "notes": ["A carrier's mass is the harmonic mean over directions.", "The distance to the next band is the least at one k-point, among the states within 0.1 eV of the edge.", "A density-of-states mass gives the effective density of states at 300 K, and can lie under the conductivity mass where a band isn't parabolic.", "Values are capped at 50 mₑ. A heavier mass is only rough, and the interpolation's noise can make it far too light.", "Coordinates of k are in the reciprocal axes of the conventional cell.", "The remaining notes are on the crystal's structure and ground state.", "In a crystal of molecules, the gap in r²SCAN+rVV10 was typically 35 to 45% narrower than by G₀W₀ in our tests."], "caution": "Some of these results are doubtful; see the notes after them.", "values": {"electron_mass_mₑ": 43, "electron_masses_by_direction_mₑ": {"at 21° from [1−10]": 26, "at 21° from [110]": 47, "at 9° from c": "over 50"}, "electron_density_of_states_mass_mₑ": 14, "effective_density_of_conduction_states_at_300_K_per_cm3": 1.3e+21, "conduction_bottom_at": "zone-boundary point k = (0.5, 0, −0.5)", "distance_to_the_next_conduction_band_eV": 1.12, "hole_mass_mₑ": "over 50", "hole_masses_by_direction_mₑ": {"at 8° from c": 42, "at 8° from the normal to the bc plane": "over 50", "at 14° from the normal to the ac plane": "over 50"}, "hole_density_of_states_mass_mₑ": 20, "effective_density_of_valence_states_at_300_K_per_cm3": 2.2e+21, "valence_top_at": "Γ", "distance_to_the_next_valence_band_eV": 0.23}, "structure": {"cell": {"a": 6.405, "b": 8.132, "c": 9.772, "alpha": 112.59, "beta": 105.62, "gamma": 96.16}, "sites": [["C", "2i", 0.0664, 0.3767, 0.2944], ["C", "2i", 0.083, 0.0654, 0.664], ["C", "2i", 0.1038, 0.8872, 0.4083], ["C", "2i", 0.1173, 0.5981, 0.8252], ["C", "2i", 0.1642, 0.1472, 0.8411], ["C", "2i", 0.1883, 0.9502, 0.5713], ["C", "2i", 0.3824, 0.8872, 0.6449], ["H", "2i", -0.0006, 0.28, 0.3332], ["H", "2i", 0.0501, 0.5179, 0.8777], ["H", "2i", 0.1465, 0.5088, 0.3962], ["H", "2i", 0.1868, 0.7999, 0.3368], ["H", "2i", 0.1764, 0.2008, 0.1199], ["H", "2i", 0.1738, 0.8442, 0.0257], ["H", "2i", 0.2261, 0.5254, 0.7681], ["H", "2i", 0.3106, 0.8589, 0.9042], ["H", "2i", 0.3354, 0.4155, 0.2233], ["H", "2i", 0.3449, 0.2648, 0.307], ["H", "2i", 0.4025, 0.7591, 0.0197], ["H", "2i", 0.4631, 0.3341, 0.8018], ["H", "2i", 0.4837, 0.7162, 0.3592], ["O", "2i", 0.0528, 0.0801, 0.9037], ["O", "2i", 0.3273, 0.2851, 0.9152], ["O", "2i", 0.4319, 0.9258, 0.7893], ["O", "2i", 0.4338, 0.6325, 0.2473], ["O", "2i", 0.4827, 0.7945, 0.5587], ["N", "2i", 0.2418, 0.3086, 0.2317], ["N", "2i", 0.2583, 0.7766, 0.9534]], "relaxed_in": "r²SCAN+rVV10", "starting_structure": "a measured one from the Crystallography Open Database"}, "ground_state": {"method": "r²SCAN+rVV10", "program": "dft", "energy_above_hull_meV_per_atom": 107, "magnetic_order": "none"}, "notes_on_the_results": {"notes": ["Electrons, whose edge lies at the zone-boundary point k = (0.5, 0, −0.5): 25.7 mₑ at 21° from [1−10], 47.4 at 21° from [110] and 96 at 9° from c, with a harmonic mean of 42.6. Their density-of-states mass, with all bands and valleys, is 13.7 mₑ. At the edge's own wavevector, the next band lies 1.16 eV higher. Among the states within 0.1 eV of the edge, that vertical distance falls to about 1.12 eV.", "Holes, whose edge lies at Γ: 41.5 mₑ at 8° from c, 100 at 8° from the normal to the bc plane and 250 at 14° from the normal to the ac plane, with a harmonic mean of 79. Their density-of-states mass, with all bands and valleys, is 19.6 mₑ. At the edge's own wavevector, the next band lies 0.36 eV lower. Among the states within 0.1 eV of the edge, that vertical distance falls to about 0.23 eV.", "HSE06 puts the valence top at zone-boundary point k = (0, 0.5, 0), so the holes' masses may differ from these."], "on_the_method": {"known_error": "We have no test on crystals of molecules or on bands as narrow as its electrons' and holes', whose masses depend strongly on the functional, and whose real carriers often hop as small polarons."}}, "run_times": {"this_property": ["r²SCAN+rVV10 single point with band energies, 4 runs (54 atoms, 36 k-points): from 16 s (bands at 71 k-points) to 39 s (bands at 320 k-points) on 16 vCPUs (AMD EPYC), summing to 1.8 min.", "BoltzTraP2, band interpolation and Boltzmann transport (54 atoms, 5 bands, 71 irreducible k-points): 2 s on 4 vCPUs (AMD EPYC).", "Together these used 29 vCPU-minutes."]}}